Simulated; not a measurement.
{"formula": "C16H18ClN3O2", "space_group": "P-1", "property": "refractive index and optical absorption", "method": {"name": "r²SCAN+rVV10 by independent particles, moved to HSE06's gap, without excitons, local fields, phonons or spin–orbit coupling", "program": "dft", "known_error": "In our tests on three crystals of molecules or rare-gas atoms the refractive index was 6 to 9% too high, partly because their relaxed cells are denser than the measured ones."}, "notes": ["Local fields, which are strong in a molecule or a molecular ion, would lower the index most along its bonds, and can halve the birefringence, though they hardly changed a carbonate's.", "The onsets rest on HSE06's gap, which is too narrow in such crystals, and leave out excitons, which lower a real edge and so take back much of that error, or reverse it. In our two tests, that gap lay 0.3 and 0.4 eV above the measured edge of absorption.", "The remaining notes are on the crystal's structure and ground state.", "In a crystal of molecules, the gap in r²SCAN+rVV10 was typically 35 to 45% narrower than by G₀W₀ in our tests."], "values": {"refractive_index_at_long_wavelengths": 1.82, "electronic_permittivity": 3.33, "refractive_index_at_589_nm": 1.9, "refractive_index_at_589_nm_by_polarisation": {"at 3° from a": 1.57, "at 40° from b": 1.92, "at 45° from c": 2.16}, "birefringence_at_long_wavelengths": 0.484, "birefringence_at_589_nm": 0.593, "abbe_number": 13, "onset_of_direct_absorption_at_1_per_μm_eV": 3.14, "onset_above_band_gap_eV": 0.21, "onset_of_direct_absorption_at_10_per_μm_eV": 3.92, "direct_absorption_at_589_nm_per_μm": 0, "efficiency_of_an_ideal_solar_cell_0.5_μm_thick_by_direct_absorption_percent": 2.7}, "structure": {"cell": {"a": 6.602, "b": 9.344, "c": 12.147, "alpha": 93.27, "beta": 96.48, "gamma": 93.54}, "sites": [["C", "2i", 0.1087, 0.104, 0.184], ["C", "2i", 0.1215, 0.9812, 0.2435], ["C", "2i", 0.141, 0.2388, 0.2395], ["C", "2i", 0.1705, 0.9941, 0.3585], ["C", "2i", 0.1885, 0.2517, 0.3549], ["C", "2i", 0.2059, 0.1283, 0.4157], ["C", "2i", 0.2224, 0.388, 0.4186], ["C", "2i", 0.2419, 0.2808, 0.6036], ["C", "2i", 0.2481, 0.4063, 0.5333], ["C", "2i", 0.2682, 0.557, 0.5555], ["C", "2i", 0.2811, 0.1413, 0.5382], ["C", "2i", 0.3028, 0.6425, 0.6597], ["C", "2i", 0.3132, 0.5822, 0.7631], ["C", "2i", 0.331, 0.7927, 0.6592], ["C", "2i", 0.3587, 0.6699, 0.8586], ["C", "2i", 0.3724, 0.8756, 0.7567], ["H", "2i", 0.0563, 0.3477, 0.9304], ["H", "2i", 0.0739, 0.0956, 0.0943], ["H", "2i", 0.0966, 0.8752, 0.201], ["H", "2i", 0.0926, 0.2705, 0.635], ["H", "2i", 0.1301, 0.3344, 0.1931], ["H", "2i", 0.1838, 0.8973, 0.4037], ["H", "2i", 0.2229, 0.4152, 0.0208], ["H", "2i", 0.2254, 0.5484, 0.2985], ["H", "2i", 0.2151, 0.0501, 0.5776], ["H", "2i", 0.2894, 0.4682, 0.7714], ["H", "2i", 0.3226, 0.8424, 0.581], ["H", "2i", 0.3569, 0.296, 0.6762], ["H", "2i", 0.3524, 0.1986, 0.9356], ["H", "2i", 0.372, 0.6299, 0.9409], ["H", "2i", 0.3972, 0.9912, 0.763], ["H", "2i", 0.4307, 0.8723, 0.9281], ["H", "2i", 0.4469, 0.1314, 0.5462], ["H", "2i", 0.4387, 0.8047, 0.1062], ["O", "2i", 0.1954, 0.3362, 0.9641], ["O", "2i", 0.4606, 0.1333, 0.9247], ["N", "2i", 0.2288, 0.5212, 0.3796], ["N", "2i", 0.2577, 0.6252, 0.46], ["N", "2i", 0.3878, 0.8126, 0.8538], ["Cl", "2i", 0.2479, 0.6114, 0.1367]], "relaxed_in": "r²SCAN+rVV10", "starting_structure": "a measured one from the Crystallography Open Database"}, "ground_state": {"method": "r²SCAN+rVV10", "program": "dft", "energy_above_hull_meV_per_atom": 164, "magnetic_order": "none"}, "notes_on_the_results": {"notes": ["Every transition is moved up by 0.65 eV, which makes the least direct gap 2.94 eV, as in HSE06. That is also its band gap, to within 0.02 eV.", "The transition across r²SCAN+rVV10's least direct gap, at Γ, is forbidden or nearly so: its Kane energy 2|p|²/m is under 0.01 eV. The first transition at that point whose mean Kane energy is 1 eV or more lies 1.06 eV higher.", "Some polarisation reaches 1 per μm at 2.95 eV, and each has done so by 3.21 eV. But they don't all reach it at once until 4.08 eV.", "Up to 10 eV, the mean ε₂, smoothed by 0.1 eV, has 6 peaks, of which the lowest in energy and the most prominent are 0.42 at 3.3 eV, 6.2 at 4.2 eV, 2.7 at 5.3 eV and 1.5 at 7.6 eV.", "Sunlight (AM1.5G) offers 2.3 mA/cm² above the band gap of 2.93 eV, of which a film 500 nm thick on a mirror, with no reflection at its front, absorbs 1.1. With only the radiative loss of a perfect absorber with that gap, a film's efficiency would be 2.7%."]}, "run_times": {"this_property": ["HSE06 single point with band energies (80 atoms, 12 k-points, bands at 4 k-points): 49 s on 32 vCPUs (Intel Xeon).", "r²SCAN+rVV10 single point with independent-particle optics (80 atoms, 30 k-points, 301 bands, k·p interpolation between the k-points): 48 s on 16 vCPUs (AMD EPYC).", "r²SCAN+rVV10 single point with independent-particle optics (80 atoms, 30 k-points, 1 k-point for the optics, 102 empty bands): 40 s on 16 vCPUs (AMD EPYC).", "Together these used 50 vCPU-minutes."]}}